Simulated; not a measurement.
{"formula": "Ti2V11", "space_group": "R-3m", "property": "magnetocrystalline anisotropy and orbital moments", "method": {"name": "r²SCAN with spin–orbit coupling, in the projected form, by second variation, summed by tetrahedra", "program": "dft", "known_error": "On 20 ferromagnetic metals in our tests, given their measured structures and orders, it had the measured easy direction for 16 and the anisotropy constant within a factor of two for 10, but another order can reverse its sign. r²SCAN has no unique form for spins that can tilt. On 60 random magnets with small cells, in the DFT code but with smearing, older PAW data and coarser k-meshes, the spin–orbit part in its multicollinear form, which we trust less, differed from the projected form's by a median of 21%, and had the other sign for 6. In the projected form, second variation came within 10% of self-consistent runs for 56 of the 58 of those that had both."}, "notes": ["The anisotropy is for 0 K, and includes the dipolar energy. We haven't tested the orbital moments against measurements.", "The remaining notes are on the crystal's structure and ground state.", "r²SCAN can give a metal moments that are too large, or that the real one lacks, and can choose the wrong order."], "structure": {"cell": {"a": 4.875, "c": 26.998}, "sites": [["Ti", "6c", 0, 0, 0.1669], ["V", "3a", 0, 0, 0], ["V", "6c", 0, 0, 0.351], ["V", "6c", 0, 0, 0.4554], ["V", "18h", 0.1642, 0.8358, 0.7402]], "relaxed_in": "r²SCAN", "starting_structure": "a calculated one from the Open Quantum Materials Database"}, "values": {"anisotropy_constant_MJ_per_m3": 0.014, "anisotropy_energy_meV_per_magnetic_atom": 0.004, "easy_axis": "c", "direction_is_clear_of_the_k_point_error": true, "spin_magnetisation_T": 0.09, "orbital_moments_μB": {"spins along c": {"Ti": -0.008, "V1": -0.004, "V2": -0.002, "V3": -0.016}, "spins along a": {"Ti": -0.007, "V1": -0.002, "V2": -0.002, "V3": -0.018}}}, "ground_state": {"method": "r²SCAN", "program": "dft", "energy_above_hull_meV_per_atom": null, "magnetic_order": "ferrimagnetic"}, "notes_on_the_results": {"notes": ["In the calculated order, spins are parallel out to 2.81 Å, and opposed in all of the Ti–V3 pairs at 3.06 Å. That leaves out the V atoms with smaller moments. An element's sites are numbered as they come in the structure. The real crystal's pattern can be another.", "Spin–orbit coupling is added to the collinear state by second variation. In r²SCAN the spin moments within atomic spheres are Ti −0.61, V1 0.21, V2 −0.07, V3 1.19, V4 −0.04 μB. The magnetic atoms are taken to be those of Ti and V3.", "The easy axis is c. Spins at right angles to it, along a, cost 0.0040 meV per magnetic atom more, so K = 0.0140 MJ/m³, to within about 0.0011 from the k-points and how they are summed.", "In meV per magnetic atom, the energy along a less that along c is made of −0.0046 from spin–orbit coupling in second variation with smearing, −0.0006 from removing the smearing and +0.0093 from the dipolar fields between the atoms (without a sample's shape). Half the change in each element's spin–orbit energy is Ti +0.0021, V −0.0067. That splits what two elements cause together equally between them, and would add up to the first part if second order were exact.", "Orbital moments are means over a site's atoms, projected on orthogonalised (Löwdin) atomic orbitals, in second variation, and positive where parallel to the atom's spin.", "The anisotropy field 2|K|/M would be 0.385 T and the hardness 1.45, but no field, magnetic hardness or energy product is given as a value where μ₀M is under 0.2 T.", "The dipolar part is summed over the spin density of the run without spin–orbit coupling. It leaves out each atom's field on itself, taking an atom to be all the points that lie nearest to it. With touching spheres as the atoms, it would be +0.0092 meV per magnetic atom, in place of +0.0093.", "In its projected form, r²SCAN sees the spin density only along the direction that is being tested, so a tilt of the spins away from that direction has no exchange field.", "The finest k-mesh has 2,048 points. The directions' energies are summed on it by tetrahedra, which have no smearing but converge more slowly with the k-mesh. The density, the spin and orbital moments and the elements' shares have a Gaussian smearing of 0.1 eV. The PAW data and the cutoff, of 429 eV, are the defaults of the DFT code.", "The remaining notes are on the crystal's structure and ground state.", "The energy above the hull isn't given."]}, "run_times": {"this_property": ["r²SCAN single point (13 atoms, 256 k-points, spin-polarised): 58 s on 4 vCPUs (Intel Xeon).", "NumPy and SciPy, dipolar sum over the spin density: 9 s on 4 vCPUs (Intel Xeon).", "r²SCAN single point with force-theorem magnetic anisotropy, continued from the converged state (13 atoms, 256 k-points, 2,048-point k-mesh for the non-self-consistent bands, spin-polarised): 5.8 min on 4 vCPUs (Intel Xeon).", "Together these used 28 vCPU-minutes."]}}